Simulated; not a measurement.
{"formula": "La3AgSnS7", "space_group": "P6_3", "property": "effective masses", "method": {"name": "r²SCAN without spin–orbit coupling or phonons, as the bare bands' conductivity masses, averaged over each edge's carriers at 300 K", "program": "The DFT code and BoltzTraP2 26.3.1", "known_error": "In our tests against HSE06 with spin–orbit coupling, r²SCAN's mean masses were 8% off for the electrons of 12 semiconductors and 13% off for the holes of nine, which were mostly too light."}, "notes": ["A carrier's mass is the harmonic mean over directions.", "The distance to the next band is the least at one k-point, among the states within 0.1 eV of the edge.", "Spin–orbit coupling on its heavy atoms can change the masses markedly.", "Coordinates of k are in the reciprocal axes of the conventional cell.", "The remaining notes are on the crystal's structure and ground state.", "r²SCAN puts Cu's and Ag's filled d levels too high, so such a compound's gap is typically 0.6 to 1.1 eV too narrow, and can close."], "caution": "Some of these results are doubtful; see the notes after them.", "values": {"electron_mass_mₑ": 1.4, "electron_masses_by_direction_mₑ": {"in the ab plane": 2.4, "along c": 0.77}, "electron_density_of_states_mass_mₑ": 3.1, "effective_density_of_conduction_states_at_300_K_per_cm3": 1.3e+20, "conduction_bottom_at": "near k = (0, 0, 0.33)", "distance_to_the_next_conduction_band_eV": 0.12, "hole_mass_mₑ": 1.4, "hole_masses_by_direction_mₑ": {"in the ab plane": 1.1, "along c": 3.7}, "hole_density_of_states_mass_mₑ": 2.3, "effective_density_of_valence_states_at_300_K_per_cm3": 8.5e+19, "valence_top_at": "near k = (0, 0, 0.19)", "distance_to_the_next_valence_band_eV": 0.0}, "structure": {"cell": {"a": 10.486, "c": 6.049}, "sites": [["Ag", "2a", 0, 0, 0], ["La", "6c", 0.1311, 0.359, 0.0654], ["Sn", "2b", "1/3", "2/3", 0.6435], ["S", "2b", "1/3", "2/3", 0.2541], ["S", "6c", 0.0953, 0.5788, 0.8108], ["S", "6c", 0.1003, 0.2664, 0.5392]], "relaxed_in": "r²SCAN", "starting_structure": "a calculated one from the Materials Project"}, "ground_state": {"method": "r²SCAN", "program": "dft", "energy_above_hull_meV_per_atom": 0, "magnetic_order": "none"}, "notes_on_the_results": {"notes": ["HSE06 puts the conduction bottom at K, so the electrons' masses may differ from these."]}, "run_times": {"this_property": ["r²SCAN single point with band energies, 6 runs (24 atoms, 36 k-points): from 16 s (bands at 16 k-points) to 2.1 min (bands at 320 k-points) on 16 vCPUs (AMD EPYC), summing to 8.2 min.", "r²SCAN single point with band energies (24 atoms, 36 k-points, bands at 2 k-points): 17 s on 4 vCPUs (AMD EPYC).", "BoltzTraP2, band interpolation and Boltzmann transport (24 atoms, 8 bands, 593 irreducible k-points): 17 s on 4 vCPUs (AMD EPYC).", "Together these used 2.2 vCPU-hours."]}}